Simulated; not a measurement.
{"formula": "Mn2Fe2NiIrGa2", "space_group": "P-4m2", "property": "magnetic ground state among collinear orders", "method": {"name": "r²SCAN", "program": "dft", "known_error": "On metals of V to Ni other than oxides and halides in our tests, it told rightly whether a magnet has a net moment or is an antiferromagnet in 82 of 96, made strong magnets' net moments 14% too large on average, and gave moments to 13 of 22 that have no magnetic order. Its competing phases and elements may have used any of our builds. Put on one zero, their energies agreed within 0.13 meV per atom in nine of ten, but about one magnetic run in fifty ended in another state."}, "notes": ["The moments are spins alone, and a site's is that within a sphere whose radius is about 0.4 of its atom's shortest bond.", "A label such as Fe1 counts that element's sites, in the structure's order.", "The values with spin–orbit coupling rest on a further run, with no atom moved and the spins started along c. All the others leave it out.", "r²SCAN puts the magnetic metals Cr, Fe and Co too low in energy beside many of their compounds, so one that has been made can seem unstable, most of all where that element is among its competing phases.", "Plain r²SCAN's moments in the antiferromagnetic metals that we tested were about right where the measured ones are large, but 1 to 2 μB too high where those are about 2 μB or less. Plain r²SCAN also gives moments, small or large, to many metals that have no magnetic order."], "caution": "Some of these results are doubtful; see the notes after them.", "values": {"magnetic_order": "antiferromagnetic", "kind_of_order_is_decided_in_this_method": true, "net_moment_μB_per_formula_unit": 0.0, "site_moments_μB": {"Mn": [3.34, -3.34], "Fe1": [1.58, -1.58], "Fe2": [2.77, -2.77], "Ni": [0.55, -0.55], "Ir": [0.08, -0.08], "Ga": [0.06, -0.06, 0.02, -0.02]}, "with_spin_orbit": {"sizes_of_spin_moments_μB": {"Mn": 3.33, "Fe": {"from": 1.57, "to": 2.77}, "Ni": 0.55}}, "without_it_on_the_same_k_points": {"sizes_of_spin_moments_μB": {"Mn": 3.34, "Fe": {"from": 1.55, "to": 2.77}, "Ni": 0.55}}, "list_of_orders": [{"order": "the ground state's order (spins opposed in none of the Fe1–Mn pairs at 2.48 Å, half of the Fe2–Mn pairs at 2.61 Å and half of the Fe1–Fe2 pairs at 4.19 Å)", "energy_meV_per_magnetic_atom": -54}, {"order": "spins opposed in none of the Fe1–Mn pairs at 2.48 Å, all of the Fe2–Mn pairs at 2.61 Å and all of the Fe1–Fe2 pairs at 4.19 Å", "energy_meV_per_magnetic_atom": -39}, {"order": "spins opposed in half of the Fe1–Mn pairs at 2.48 Å, half of the Fe2–Mn pairs at 2.61 Å and all of the Fe1–Fe2 pairs at 4.19 Å", "energy_meV_per_magnetic_atom": -31}, {"order": "spins opposed in all of the Fe1–Mn pairs at 2.48 Å, half of the Fe2–Mn pairs at 2.61 Å and half of the Fe1–Fe2 pairs at 4.19 Å", "energy_meV_per_magnetic_atom": -16.6}, {"order": "parallel spins", "energy_meV_per_magnetic_atom": 0}, {"order": "Fe opposed to Mn (spins opposed in all of the Fe1–Mn pairs at 2.48 Å, all of the Fe2–Mn pairs at 2.61 Å and none of the Fe1–Fe2 pairs at 4.19 Å)", "energy_meV_per_magnetic_atom": 33}]}, "structure": {"cell": {"a": 4.05, "c": 6.165}, "sites": [["Mn", "2g", 0, 0.5, 0.2344], ["Fe", "1a", 0, 0, 0], ["Fe", "1c", 0.5, 0.5, 0.5], ["Ni", "1b", 0.5, 0.5, 0], ["Ir", "1d", 0, 0, 0.5], ["Ga", "2g", 0, 0.5, 0.7698]], "relaxed_in": "r²SCAN", "starting_structure": "a calculated one from the Open Quantum Materials Database"}, "ground_state": {"method": "r²SCAN", "program": "dft", "energy_above_hull_meV_per_atom": 92}, "notes_on_the_results": {"notes": ["By their coarse meshes of k-points, the list's energies can be several meV off.", "Spins are parallel out to 2.49 Å, and opposed in half of the Fe2–Mn pairs at 2.60 Å and in none of the Fe1–Ni pairs at 2.86 Å.", "This is the lowest state found from 18 collinear starts. The list's distances and energies, per Mn or Fe or Ni atom, are from rougher runs with fewer k-points, on the structure to which parallel spins first relaxed. With the two compared states relaxed and with the full k-points, this state lies 49 meV per Mn or Fe or Ni atom below parallel spins. The list leaves out further states, from −17.3 up.", "Parallel spins gain 9.5 meV per Mn or Fe or Ni atom by a distortion that changes the crystal's symmetry, to which an opposed order led, and the comparison allows for that.", "In its magnetic order, a distortion strains the crystal by up to 0.4% and shifts atoms by up to 0.03 Å, which is averaged out in the structure that is given."]}}